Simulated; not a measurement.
{"formula": "CoNi8Ir2", "space_group": "C2/m", "property": "plasma frequency and Fermi velocity", "method": {"name": "r²SCAN", "program": "The DFT code and BoltzTraP2 26.3.1", "known_error": "In our tests on 28 metals, its plasma frequencies missed the measured ones by 13% in the median and were mostly too high, most of all in the magnets Fe and FeSn, at 1.7 and 2.6 times the measured."}, "notes": ["BoltzTraP2 interpolated the bands from 9898 irreducible k-points. The sums over the Fermi surface are at 300 K, without spin–orbit coupling. The plasma frequency is Drude's, unscreened. All electrons are taken to have one mean free path λ, which isn't calculated. Correlations that make electrons heavier are left out.", "These are the figures of the magnetic order that is given, and can change much with that order.", "The remaining notes are on the crystal's structure and ground state.", "r²SCAN puts the magnetic metals Cr, Fe and Co too low in energy beside many of their compounds, so one that has been made can seem unstable, most of all where that element is among its competing phases.", "r²SCAN can give a metal moments that are too large, or that the real one lacks, and can choose the wrong order."], "structure": {"cell": {"a": 12.852, "b": 3.561, "c": 5.675, "beta": 105.82}, "sites": [["Co", "2a", 0, 0, 0], ["Ni", "4i", 0.0864, 0, 0.4469], ["Ni", "4i", 0.1793, 0, 0.915], ["Ni", "4i", 0.3696, 0, 0.8233], ["Ni", "4i", 0.455, 0, 0.2709], ["Ir", "4i", 0.2755, 0, 0.3594]], "relaxed_in": "r²SCAN", "starting_structure": "a calculated one from the Alexandria database"}, "values": {"plasma_frequency_eV": 4.1, "rms_fermi_velocity_1e5_m_per_s": 2.7, "resistivity_times_mean_free_path_1e-16_ohm_m2": 9.76, "lowest_plasma_frequency_eV": 3.6, "highest_plasma_frequency_eV": 4.39, "resistivity_times_mean_free_path_along_best_axis_1e-16_ohm_m2": 8.0, "resistivity_times_mean_free_path_along_worst_axis_1e-16_ohm_m2": 12.8, "spin_polarisation_of_current_percent": 23}, "ground_state": {"method": "r²SCAN", "program": "dft", "energy_above_hull_meV_per_atom": 27, "magnetic_order": "ferromagnetic"}, "notes_on_the_results": {"notes": ["The plasma frequency is 4.39 eV along b, 4.26 at 15° from [101] and 3.60 at 25° from c, with a root mean square of 4.10.", "The resistivity times λ is 8.00 × 10⁻¹⁶ Ω m² along b, 9.58 at 19° from [101] and 12.8 at 25° from [10−1], with a harmonic mean of 9.76.", "The mean plasma frequency is 3.21 eV for the majority spin and 2.55 eV for the minority spin, which add in squares. In these sums the two spins have 0.19 and 0.81 states per eV and atom, with root-mean-square velocities of 4.81 and 1.87 × 10⁵ m/s. With one relaxation time, the current's spin polarisation is 23%, in favour of the majority spin."]}, "run_times": {"this_property": ["r²SCAN single point with band energies, 50 runs (11 atoms, 800 k-points, spin-polarised): from 27 s (bands at 354 k-points) to 2.7 min (bands at 353 k-points) on 16 vCPUs, summing to 46 min.", "BoltzTraP2, band interpolation and Boltzmann transport, 3 runs (11 atoms, 20 bands): from 13 s (168 irreducible k-points) to 23 s (1,217 irreducible k-points) on 4 vCPUs (AMD EPYC), summing to 52 s.", "BoltzTraP2, band interpolation and Boltzmann transport, 2 runs (11 atoms, 20 bands): 47 s (3,783 irreducible k-points) and 5.0 min (9,898 irreducible k-points) on 32 vCPUs.", "Together these used 15 vCPU-hours."]}}